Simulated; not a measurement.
{"formula": "La11Cu4Zn9", "space_group": "Cmmm", "property": "orbital make-up of the electronic states", "method": {"name": "r²SCAN, with Löwdin's projections of the states", "program": "our DFT code", "known_error": "In our tests on 61 crystals, our DFT code and VASP agreed within 0.05 eV on a centre and 1 point on a share nine times in ten, but another choice of orbitals often changes a share by 10 to 60% of itself, and typically moves a centre by 0.1 eV, or by 0.3 for an early metal's d and 0.7 for a metal's p."}, "notes": ["Our DFT code projects the states on free atoms' orbitals, made orthogonal by Löwdin's method, and our own script averages over energy, so counts and shares are approximate.", "A shell's centre is the mean energy of the middle 80% of its filled states, over all its element's atoms, and its marks are the means around their 10% and 90% points. Its count includes its share of the bonds, so a formally empty shell has one too.", "In our tests against measurement (in arXiv:1505.05245 and arXiv:2007.11150), r²SCAN put the d states of Zn and Cd 1.6 to 3.2 eV too high.", "Energies are from the Fermi level, and states are counted down to −12 eV, or −17 for La 5d and Zn 3d. A shell may have gaps between its marks, so its centre is a mean and needn't be a level. Weight in a distant band can pull a mark far out, and the centre too.", "Densities of states are of both spins, and are converged to about 5%, except beside narrow peaks and in dips. Those at the Fermi level are averaged over about 0.1 eV, so beside a steep edge they take in its tail.", "The rest of the states lies in shells that aren't named, such as most elements' outer s, or in no orbital, as between the atoms. Most metals' empty p shells aren't projected on, so their neighbours' counts and shares take in part of that weight.", "The d shell of La is wide enough to take in part of the neighbours' states, so its weight in the filled states and at the Fermi level can be too high.", "The f shell of La is empty in the free atom, so its count is mixed in from other states, and its weight in the filled states and at the Fermi level depends much on the projection."], "structure": {"cell": {"a": 14.328, "b": 21.738, "c": 3.765}, "sites": [["La", "2a", 0, 0, 0], ["La", "4g", 0.2998, 0, 0], ["La", "4i", 0, 0.1686, 0], ["La", "4i", 0, 0.3737, 0], ["La", "8p", 0.2304, 0.1776, 0], ["Cu", "8q", 0.1572, 0.3972, 0.5], ["Zn", "2c", 0.5, 0, 0.5], ["Zn", "8q", 0.0991, 0.2714, 0.5], ["Zn", "8q", 0.1477, 0.0701, 0.5]], "relaxed_in": "r²SCAN", "starting_structure": "a calculated one from the Alexandria database"}, "values": {"filled_shells": {"La 5d": {"electrons_per_atom": 2.7, "centre_eV": -1.7, "lower_mark_eV": -4.5, "upper_mark_eV": -0.2}, "La 4f": {"electrons_per_atom": 0.2, "centre_eV": -1.15, "lower_mark_eV": -3.9, "upper_mark_eV": -0.1}, "Cu 3d": {"electrons_per_atom": 9.6, "centre_eV": -3.46, "lower_mark_eV": -3.9, "upper_mark_eV": -3.1}, "Zn 3d": {"electrons_per_atom": 9.9, "centre_eV": -7.11, "lower_mark_eV": -7.2, "upper_mark_eV": -7.0}}, "states_at_the_fermi_level_per_eV_per_atom": 0.82, "mean_states_per_eV_per_atom_in_ranges_from_the_fermi_level": {"−1.5 to 0 eV": 0.74, "−0.3 to 0 eV": 0.78, "0 to 0.3 eV": 0.8, "0 to 1.5 eV": 0.86}, "shares_at_the_fermi_level_percent": {"La 5d": 67, "La 4f": 8, "Cu 3d": 2, "Zn 3d": 1, "the rest": 23}, "states_at_the_fermi_level_per_eV_per_atom_of_its_element": {"La 5d": 1.19, "La 4f": 0.14, "Cu 3d": 0.08, "Zn 3d": 0.014}}, "ground_state": {"method": "r²SCAN", "program": "our DFT code", "energy_above_hull_meV_per_atom": 28, "magnetic_order": "none"}, "notes_on_the_results": {"notes": ["Within 1.5 eV of the Fermi level the density of states, per eV and atom and averaged over about 0.1 eV, is highest (1.17) at the upper end of that range. Within 1.5 eV of the Fermi level it is lowest (0.39) at the lower end of that range."]}, "run_times": {"this_property": ["Our DFT code, r²SCAN single point with density of states (24 atoms, 90 k-points, 648-point k-mesh for the density of states): 1.9 min on 16 vCPUs (AMD EPYC)."]}}